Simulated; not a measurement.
{"formula": "Cs3NiBr5", "space_group": "C2/m", "property": "relaxed structure and formation energy", "method": {"name": "r²SCAN+U+rVV10 (U = 2.4 eV on Ni)", "program": "dft", "known_error": "On oxides and halides with a U in our tests, it missed measured formation enthalpies by 0.03 eV per atom and volumes by 2% on average. Its competing phases and elements may have used any of our builds. Put on one zero, their energies agreed within 0.13 meV per atom in nine of ten, but about one magnetic run in fifty ended in another state."}, "notes": ["A learned potential took the relaxation's first steps, and DFT finished it. No distortion of lower symmetry was looked for, except any that an order of spins or orbitals brings, so the crystal may be unstable against one.", "The hull is built from a list of measured and predicted phases of these elements, in the same method. Most of those were relaxed by a learned potential and then loosely by DFT, which in a few left the potential's cell as it was.", "The energies of the metals with a U, and of O₂, F₂ and Cl₂, each have a shift that is fitted to measured formation enthalpies.", "A label such as Cs1 counts that element's sites, in the structure's order.", "The formation energy is relative to bcc Cs, Ni's fitted energy and solid Br₂.", "In our tests on five chlorides and bromides, the gap in r²SCAN with a U was up to 1.5 eV too narrow.", "r²SCAN+U+rVV10 can choose the wrong magnetic order, or give one to a crystal that really has none.", "With a U, an order of the d orbitals can distort a crystal far more than it really does."], "caution": "Some of these results are doubtful; see the notes after them.", "structure": {"cell": {"a": 13.418, "b": 13.342, "c": 10.013, "beta": 131.03}, "sites": [["Cs", "4g", 0, 0.1589, 0], ["Cs", "4h", 0, 0.2523, 0.5], ["Cs", "4i", 0.3515, 0, 0.0184], ["Ni", "4i", 0.2336, 0, 0.4967], ["Br", "4e", 0.25, 0.25, 0], ["Br", "4i", 0.0031, 0, 0.6999], ["Br", "4i", 0.2989, 0, 0.3237], ["Br", "8j", 0.1594, 0.3574, 0.3125]], "relaxed_in": "r²SCAN+U+rVV10 (U = 2.4 eV on Ni)", "before_relaxation": {"source": "a calculated one from the Alexandria database", "space_group": "I4/mcm", "cell": {"a": 9.826, "c": 15.467}, "sites": [["Cs", "4a", 0, 0, 0.25], ["Cs", "8h", 0.1649, 0.6649, 0], ["Ni", "4b", 0, 0.5, 0.25], ["Br", "4c", 0, 0, 0], ["Br", "16l", 0.135, 0.635, 0.3456]]}}, "values": {"formation_energy_eV_per_atom": -1.579, "energy_above_hull_meV_per_atom": 42, "band_gap_eV": 2.22, "gap_is_direct": false, "least_direct_gap_eV": 2.24, "density_g_per_cm3": 4.21, "volume_Å3_per_atom": 37.57, "magnetic_order": "ferromagnetic", "kind_of_order_is_decided_in_this_method": false, "net_moment_μB_per_formula_unit": 2.0, "dimensions_of_bonding": 3, "is_polar": false, "nearest_neighbours_Å": {"Ni–Br": 2.39, "Cs–Br": 3.53}, "neighbours": {"Cs1 and Cs3": "8 Br at 3.53 to 3.74 Å", "Cs2": "10 Br at 3.78 to 3.92 Å", "Ni": "4 Br (2 at 2.39 and 2 at 2.40 Å) [NiBr₄ tetrahedron, angles 105 to 116°]", "Br1": "6 Cs (2 at 3.56, 2 at 3.57 and 2 at 3.78 Å)", "Br2, Br3 and Br4": "1 Ni at 2.39 to 2.40 Å and 5 Cs at 3.53 to 3.92 Å"}, "lowest_mixture_of_other_formulas": [{"formula": "CsNiBr3", "space_group": "P6_3/mmc", "share_of_atoms": 0.556, "formation_energy_eV_per_atom": -1.27, "structure_is_from": "the Materials Project"}, {"formula": "CsBr", "space_group": "Pm-3m", "share_of_atoms": 0.444, "formation_energy_eV_per_atom": -2.06, "structure_is_from": "the Materials Project"}], "energy_above_that_mixture_meV_per_atom": 42}, "notes_on_the_results": {"notes": ["The lowest orders that were compared lie within 1 meV per magnetic atom of each other, so in this method the crystal would order only below about 10 K, if at all, unless other pairs of spins couple more strongly.", "The crystal's relaxation began in space group I4/mcm with 18 atoms in the primitive cell, and didn't keep that symmetry.", "Another structure of this formula, one built by analogy with a form of Cs₃CoBr₅, in space group C2/c, is level with the crystal, and has nearly the same volume.", "The magnetic order is undecided, since the lowest states are too close to rank with confidence.", "The gap depends on the order: in r²SCAN+U+rVV10 and on the same k-points, another state, with opposed spins and no net moment, has a gap that is 0.07 eV wider.", "Occupations of the d shells' natural orbitals, out of 1 for each spin, with U = 2.4 eV on Ni: Ni, majority 1.00 × 5 and minority 1.00 × 2, 0.99, 0.16 × 2.", "The electrons with a U may settle in several states, and this is the lowest that a search found in this cell. The orbitals with a U have less symmetry than the starting structure, and the atoms were free to follow.", "The band gap is indirect, from Γ to the zone-boundary point k = (0, 0, 0.5). Both edges of the gap belong to the minority spin. The least direct gap within one spin lies at the zone-boundary point k = (0, 0, 0.5). Here k is in the reciprocal axes of the conventional cell."]}, "run_times": {"relaxation_and_ground_state": ["The learned potential PET-OMat, first guess at the structure, which DFT may not use (18 atoms): 9 s on 4 vCPUs (AMD EPYC).", "r²SCAN+U+rVV10 single point (18 atoms, 16 k-points, spin-polarised): 2.2 min on 4 vCPUs (Intel Xeon).", "r²SCAN+U+rVV10 search for the lowest filling of the orbitals, 3 runs (18 atoms, 9 k-points, spin-polarised, light settings): 74 s to 20 min each on 4 vCPUs (Intel Xeon), summing to 27 min.", "r²SCAN+U+rVV10 single point, 4 runs (18 atoms): from 24 s (2×2×2 k-mesh, spin-polarised, light settings) to 60 s (16 k-points, spin-polarised) on 4 vCPUs (Intel Xeon), summing to 2.4 min.", "r²SCAN+U+rVV10 single point, 16 runs (spin-polarised): from 10 s (18 atoms, 16 k-points, light settings) to 39 s (36 atoms, 8 k-points, light settings) on 16 vCPUs, summing to 5.9 min.", "r²SCAN+U+rVV10 relaxation, 4 runs (18 atoms, spin-polarised): from 30 s to 47 s (both of those: 60 k-points, 2 steps) on 16 vCPUs, summing to 2.5 min.", "r²SCAN+U+rVV10 single point with band energies, 3 runs (18 atoms, 60 k-points, spin-polarised): from 44 s (bands at 34 k-points) to 49 s (bands at 44 k-points) on 16 vCPUs (Intel Xeon), summing to 2.4 min.", "Together these used 5.0 vCPU-hours."]}}